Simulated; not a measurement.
{"formula": "CsK2CaBr5", "space_group": "Immm", "property": "band gap", "method": {"name": "HSE06, without phonons or spin–orbit coupling, but for the values that name the coupling", "program": "dft"}, "notes": ["Coordinates of k are in the reciprocal axes of the conventional cell."], "structure": {"cell": {"a": 5.466, "b": 7.892, "c": 15.676}, "sites": [["Cs", "2a", 0, 0, 0], ["K", "4j", 0.5, 0, 0.2939], ["Ca", "2c", 0.5, 0.5, 0], ["Br", "2d", 0.5, 0, 0.5], ["Br", "8l", 0, 0.2481, 0.3665]], "relaxed_in": "r²SCAN+rVV10", "starting_structure": "a calculated one from the Alexandria database"}, "values": {"band_gap_eV": 5.21, "gap_type": "indirect", "valence_top_at": "zone-boundary point k = (0, 0, 1)", "conduction_bottom_at": "Γ", "least_direct_gap_eV": 5.26, "least_direct_gap_at": "Γ", "band_gap_with_spin_orbit_eV": 5.17}, "ground_state": {"method": "r²SCAN+rVV10", "program": "dft", "energy_above_hull_meV_per_atom": 38, "band_gap_eV": 4.58, "magnetic_order": "none"}, "notes_on_the_results": {"notes": ["The gap with spin–orbit coupling is HSE06's, less the 0.04 eV that the coupling takes from the gap in r²SCAN on this structure."], "on_the_method": {"known_error": "In our tests on ten ionic halides to which it gave 4 to 6 eV, HSE06 was 1.1 to 2.6 eV narrower than the measured band gap."}}, "run_times": {"this_property": ["HSE06 single point with band energies (9 atoms, 16 k-points, bands at 4 k-points): 18 s on 16 vCPUs (Intel Xeon).", "r²SCAN single point, 2 runs (9 atoms): 9 s (24 k-points) and 16 s (120 k-points) on 4 vCPUs (Intel Xeon).", "r²SCAN single point with band energies, 2 runs (9 atoms, 24 k-points): 10 s (bands at 17 k-points) and 17 s (bands at 47 k-points) on 4 vCPUs (Intel Xeon).", "r²SCAN+SOC single point with band energies (9 atoms, 24 k-points, with a search for the band edges over many further k-points): 18 s on 16 vCPUs (Intel Xeon).", "Together these used 13 vCPU-minutes.", "Of these, the runs added for a study of the band edges with spin–orbit coupling (methods run: r²SCAN, r²SCAN+SOC) used 8.3 vCPU-minutes.", "A calculation may also rest on runs that weren't added for it."]}}